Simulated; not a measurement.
{"formula": "Y2Al", "space_group": "P6_3/mmc", "property": "Bader charges", "method": {"name": "r²SCAN, with Bader's analysis of the density", "program": "our DFT code", "known_error": "In our tests on over 100 crystals, our DFT code's and VASP's mean charges of an element differed by 0.01 e in the median, and by about 0.3 e at most, in perchlorates, where our DFT code's match a calculation with all the electrons."}, "notes": ["Sites are numbered by element in the order of the structure's list, and are given only where an element's atoms differ by 0.05 e or more.", "A Bader charge is not an oxidation state: in a salt it's usually smaller, and in an alloy it also counts how the atoms share the space.", "Our own script averages the atoms' charges, and gives any maximum of the density on a bond between two like atoms of a non-metal or metalloid to those atoms.", "Electrons between the atoms, as in an electride, count as an atom's unless the density has a maximum there."], "caution": "The crystal's structure or ground state is in some doubt; see the notes after the results.", "values": {"mean_charges_e": {"Y": 1.17, "Al": -2.35}, "charges_of_unlike_sites_e": {"Y1": 1.13, "Y2": 1.22}, "mean_basin_volumes_Å3": {"Y": 20.2, "Al": 39.6}}, "structure": {"cell": {"a": 5.258, "c": 6.684}, "sites": [["Y", "2a", 0, 0, 0], ["Y", "2c", "1/3", "2/3", 0.25], ["Al", "2d", "1/3", "2/3", 0.75]], "relaxed_in": "r²SCAN", "starting_structure": "a calculated one from the Alexandria database"}, "ground_state": {"method": "r²SCAN", "program": "our DFT code", "energy_above_hull_meV_per_atom": 14, "magnetic_order": "ferromagnetic", "kind_of_order_is_decided_in_this_method": false}, "notes_on_the_results": {"notes": ["The remaining notes are on the crystal's structure and ground state.", "The crystal lies 14 meV per atom above another structure of this formula, one from the Materials Project in space group Pnma.", "The magnetic order is undecided, since the lowest states are too close to rank with confidence. DFT often gives a metal weak moments that the real one lacks, so this one's may not be real."]}, "run_times": {"this_property": ["Our DFT code, r²SCAN single point with Bader charges (6 atoms, 800 k-points, spin-polarised): 34 s on 4 vCPUs (AMD EPYC)."]}}